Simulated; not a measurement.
{"formula": "NaY3F10", "space_group": "Fm-3m", "property": "refractive index and optical absorption", "method": {"name": "r²SCAN by independent particles, moved to HSE06's gap, without excitons, local fields, phonons or spin–orbit coupling", "program": "dft", "known_error": "In our tests on 54 crystals with direct gaps over 1.2 eV, it missed the refractive index measured below the gap by 3% on average, while Abbe numbers were about a quarter too high, and absorption near the edge was often only half the measured."}, "notes": ["The onsets rest on HSE06's gap, which is too narrow in such halides, and leave out excitons, which lower a real edge and so take back part of that error. In our tests on five, that gap lay from 1.5 eV under the measured edge of absorption to 0.3 above it.", "The remaining notes are on the crystal's structure and ground state.", "The gap of a halide in r²SCAN is typically 25 to 35% too narrow, by our tests."], "values": {"refractive_index_at_long_wavelengths": 1.49, "electronic_permittivity": 2.22, "refractive_index_at_589_nm": 1.5, "abbe_number": 97, "onset_of_direct_absorption_at_1_per_μm_eV": 9.03, "onset_above_band_gap_eV": 0.33, "onset_of_direct_absorption_at_10_per_μm_eV": 9.59, "direct_absorption_at_589_nm_per_μm": 0, "efficiency_of_an_ideal_solar_cell_0.5_μm_thick_by_direct_absorption_percent": 0.0}, "structure": {"cell": {"a": 11.485}, "sites": [["Na", "8c", 0.25, 0.25, 0.25], ["Y", "24e", 0.2597, 0, 0], ["F", "32f", 0.386, 0.386, 0.386], ["F", "48h", 0, 0.1662, 0.1662]], "relaxed_in": "r²SCAN", "starting_structure": "a guess, made by putting other elements into another crystal's structure, and relaxing or resizing it with learned potentials"}, "ground_state": {"method": "r²SCAN", "program": "dft", "energy_above_hull_meV_per_atom": 44, "magnetic_order": "none"}, "notes_on_the_results": {"notes": ["Every transition is moved up by 1.45 eV, which makes the least direct gap 8.70 eV, as in HSE06. That is also its band gap.", "The transition across r²SCAN's least direct gap, at Γ, is forbidden or nearly so: its Kane energy 2|p|²/m is under 0.01 eV. The first transition at that point whose mean Kane energy is 1 eV or more lies 0.33 eV higher.", "Direct absorption that is under 1 per μm, but can still matter in a thick piece, begins at the least direct gap of 8.70 eV.", "Up to 16 eV, the mean ε₂, smoothed by 0.1 eV, has peaks of 0.33 at 9.6 eV, 3.6 at 12.1 eV and 4.7 at 13.5 eV."]}, "run_times": {"this_property": ["HSE06 single point with band energies (28 atoms, 16 k-points, bands at 2 k-points): 28 s on 16 vCPUs (Intel Xeon).", "r²SCAN single point with independent-particle optics (28 atoms, 4×4×4 k-mesh, 236 bands, k·p interpolation between the k-points): 1.9 min on 4 vCPUs (Intel Xeon).", "r²SCAN single point with independent-particle optics (28 atoms, 4×4×4 k-mesh, 1 k-point for the optics, 92 empty bands): 36 s on 4 vCPUs (Intel Xeon).", "Together these used 17 vCPU-minutes."]}}